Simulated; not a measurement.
{"formula": "Sr3CaSe4", "space_group": "Cmmm", "property": "effective masses", "method": {"name": "r²SCAN+rVV10 without spin–orbit coupling or phonons, as the bare bands' conductivity masses, averaged over each edge's carriers at 300 K", "program": "The DFT code and BoltzTraP2 26.3.1", "known_error": "In our tests against HSE06 with spin–orbit coupling, r²SCAN's mean masses were 8% off for the electrons of 12 semiconductors and 13% off for the holes of nine, which were mostly too light."}, "notes": ["A carrier's mass is the harmonic mean over directions.", "The distance to the next band is the least at one k-point, among the states within 0.1 eV of the edge.", "Coordinates of k are in the reciprocal axes of the conventional cell.", "The remaining notes are on the crystal's structure and ground state.", "The gap in r²SCAN+rVV10 is typically 20 to 30% too narrow, by our tests."], "values": {"electron_mass_mₑ": 0.41, "electron_masses_by_direction_mₑ": {"along b": 0.39, "along a": 0.42, "along c": 0.42}, "electron_density_of_states_mass_mₑ": 0.84, "effective_density_of_conduction_states_at_300_K_per_cm3": 1.9e+19, "conduction_bottom_at": "zone-boundary point k = (0, 1, 0.5)", "distance_to_the_next_conduction_band_eV": 0.01, "hole_mass_mₑ": 0.8, "hole_masses_by_direction_mₑ": {"along c": 0.79, "along b": 0.81, "along a": 0.81}, "hole_density_of_states_mass_mₑ": 1.6, "effective_density_of_valence_states_at_300_K_per_cm3": 5e+19, "valence_top_at": "Γ", "distance_to_the_next_valence_band_eV": 0.0}, "structure": {"cell": {"a": 8.717, "b": 12.323, "c": 4.357}, "sites": [["Sr", "2a", 0, 0, 0], ["Sr", "4f", 0.25, 0.25, 0.5], ["Ca", "2b", 0.5, 0, 0], ["Se", "4h", 0.2585, 0, 0.5], ["Se", "4i", 0, 0.2544, 0]], "relaxed_in": "r²SCAN+rVV10", "starting_structure": "a calculated one from the Alexandria database"}, "ground_state": {"method": "r²SCAN+rVV10", "program": "dft", "energy_above_hull_meV_per_atom": 12, "magnetic_order": "none"}, "notes_on_the_results": {"notes": ["The conduction band comes within 0.02 eV of its bottom at Γ too.", "Three bands meet at the valence top."]}, "run_times": {"this_property": ["r²SCAN+rVV10 single point with band energies (8 atoms, 54 k-points, bands at 48 k-points): 14 s on 4 vCPUs (AMD EPYC).", "r²SCAN+rVV10 single point with band energies, 5 runs (8 atoms, 54 k-points): from 10 s (bands at 320 k-points) to 13 s (bands at 251 k-points) on 16 vCPUs (AMD EPYC), summing to 58 s.", "BoltzTraP2, band interpolation and Boltzmann transport (8 atoms, 5 bands, 705 irreducible k-points): 26 s on 4 vCPUs (Intel Xeon).", "Together these used 18 vCPU-minutes."]}}